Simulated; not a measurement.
{"formula": "CeYGa2Br2", "space_group": "P3m1", "property": "band gap", "method": {"name": "HSE06, without phonons or spin–orbit coupling", "program": "dft", "known_error": "In our tests HSE06 left no gap in two magnets that are measured to have one of about 1 eV or more."}, "notes": ["The calculation keeps the crystal's symmetry, so it could miss a gap that needs orbitals or charges to order, or atoms to pair.", "The remaining notes are on the crystal's structure and ground state.", "r²SCAN leaves the 4f electron of trivalent Ce at the Fermi level, which can make an insulator a metal. A partly filled 4f shell has several states in r²SCAN, and a calculation can end in one that is up to 0.1 eV per atom above the lowest.", "Without a U, r²SCAN+rVV10 can turn an insulating oxide or halide with moments into a metal.", "r²SCAN+rVV10 can give a metal moments that are too large, or that the real one lacks, and can choose the wrong order."], "caution": "The crystal's structure or ground state is in some doubt; see the notes after the results.", "values": {"band_gap_eV": 0.0}, "structure": {"cell": {"a": 4.158, "c": 10.831}, "sites": [["Ce", "1a", 0, 0, 0], ["Y", "1a", 0, 0, 0.3858], ["Ga", "1b", "1/3", "2/3", 0.1681], ["Ga", "1c", "2/3", "1/3", 0.2282], ["Br", "1b", "1/3", "2/3", 0.5451], ["Br", "1c", "2/3", "1/3", 0.8273]], "relaxed_in": "r²SCAN+rVV10", "starting_structure": "a calculated one from the Open Quantum Materials Database"}, "ground_state": {"method": "r²SCAN+rVV10", "program": "dft", "energy_above_hull_meV_per_atom": 4, "band_gap_eV": 0.0, "magnetic_order": "antiferromagnetic", "kind_of_order_is_decided_in_this_method": false}, "notes_on_the_results": {"notes": ["The bands touch, cross or nearly do, so any gap is under 0.05 eV.", "The band edges aren't followed once the gap has closed, so how far the bands overlap or have crossed is unknown.", "The remaining notes are on the crystal's structure and ground state.", "The magnetic order is undecided, since the states that were compared may fill their orbitals differently.", "An earlier run with moments ended about 37 meV per atom below the ground state that is given, in a state of the electrons that the final runs didn't find again. So the crystal's energy is probably too high by about that, and the differences between its magnetic orders are in doubt."]}, "run_times": {"this_property": ["HSE06 single point with band energies (12 atoms, 48 k-points, bands at 2 k-points, spin-polarised): 26 min on 16 vCPUs (Intel Xeon).", "PBEsol+U single point, 2 runs (12 atoms, 8 k-points, spin-polarised): 28 to 57 s each on 4 vCPUs (Intel Xeon).", "PBEsol+U search for the lowest filling of the orbitals (12 atoms, 8 k-points, spin-polarised, light settings): 66 s on 4 vCPUs (Intel Xeon).", "HSE06 single point with band energies, with its SCF unconverged, 2 runs (12 atoms, 48 k-points, bands at 2 k-points, spin-polarised): 2.1 to 4.6 min each on 32 vCPUs (Intel Xeon).", "Together these used 11 vCPU-hours."]}}